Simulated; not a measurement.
{"series": "Ions by the loss of NEtMe from Al(NEtMe)X2, in the gas", "what_changes": "the ligand X", "about": "These values are gathered from the members' own records, and the series may have further members that aren't given here. A pair of members is compared in the methods that have both. The methods disagree on it if two put it in opposite orders, each by more than any stated margin, and it's otherwise too close to tell if one is within that margin. Signs are counted likewise. A percentage is null where the mean size is within the margin. Agreement between methods doesn't show that they're right.", "quantities": [{"quantity": "the threshold at 0 K of dissociative attachment, with the electron on what is lost, in eV", "methods_and_checks": ["A threshold is the least energy that an electron has to bring for the parts at rest, with no barrier or resonance calculated, and a negative one means that the step gives out energy. Single points in PySCF, in a triple-zeta basis with diffuse functions (quadruple zeta for CCSD(T)), on ωB97X-D3(BJ) structures, with a shared spin–orbit shift and, unless the value is vertical, zero-point energy. A member may never have been made. Each ion has the lowest form that any start reached. Other isomers weren't searched for, and may lie lower. Thresholds of attachment aren't checked against measurements."], "members": [{"member": "e⁻ + AlH2(NEtMe) → AlH2 + NEtMe⁻ (X = H)", "ωB97M-V": 3.51, "PBE0-D3(BJ)": 3.31, "r²SCAN-D4": 3.23, "B2GP-PLYP-D3(BJ)": 3.47, "CCSD(T)": 3.47}, {"member": "e⁻ + AlMe2(NEtMe) → AlMe2 + NEtMe⁻ (X = Me)", "ωB97M-V": 3.55, "PBE0-D3(BJ)": 3.32, "r²SCAN-D4": 3.24, "B2GP-PLYP-D3(BJ)": 3.47, "CCSD(T)": 3.5}, {"member": "e⁻ + AlCl2(NEtMe) → AlCl2 + NEtMe⁻ (X = Cl)", "ωB97M-V": 3.45, "PBE0-D3(BJ)": 3.25, "r²SCAN-D4": 3.15, "B2GP-PLYP-D3(BJ)": 3.41, "CCSD(T)": 3.43}], "agreement": {"margin": 0.05, "all methods": {"on_each_member's_sign": {"agree": 3, "disagree": 0}, "on_each_pair's_order": {"agree": 1, "disagree": 0, "too_close_to_tell": 2}}, "PBE0-D3(BJ) against ωB97M-V": {"on_each_member's_sign": {"agree": 3, "disagree": 0}, "on_each_pair's_order": {"agree": 2, "disagree": 0, "too_close_to_tell": 1}, "mean_difference": -0.21, "mean_absolute_difference_as_percent_of_the_mean_size": 6.0, "mean_absolute_difference_in_changes_between_members_as_percent_of_their_mean_size": 30.0}, "r²SCAN-D4 against ωB97M-V": {"on_each_member's_sign": {"agree": 3, "disagree": 0}, "on_each_pair's_order": {"agree": 2, "disagree": 0, "too_close_to_tell": 1}, "mean_difference": -0.297, "mean_absolute_difference_as_percent_of_the_mean_size": 8.5, "mean_absolute_difference_in_changes_between_members_as_percent_of_their_mean_size": 30.0}, "B2GP-PLYP-D3(BJ) against ωB97M-V": {"on_each_member's_sign": {"agree": 3, "disagree": 0}, "on_each_pair's_order": {"agree": 2, "disagree": 0, "too_close_to_tell": 1}, "mean_difference": -0.0533, "mean_absolute_difference_as_percent_of_the_mean_size": 1.5, "mean_absolute_difference_in_changes_between_members_as_percent_of_their_mean_size": 40.0}, "CCSD(T) against ωB97M-V": {"on_each_member's_sign": {"agree": 3, "disagree": 0}, "on_each_pair's_order": {"agree": 1, "disagree": 0, "too_close_to_tell": 2}, "mean_difference": -0.0367, "mean_absolute_difference_as_percent_of_the_mean_size": 1.0, "mean_absolute_difference_in_changes_between_members_as_percent_of_their_mean_size": 30.0}}}, {"quantity": "the threshold at 0 K of dissociative ionisation, in eV", "methods_and_checks": ["A threshold is the least energy that an electron has to bring for the parts at rest, with no barrier or resonance calculated, and a negative one means that the step gives out energy. Single points in PySCF, in a triple-zeta basis with diffuse functions (quadruple zeta for CCSD(T)), on ωB97X-D3(BJ) structures, with a shared spin–orbit shift and, unless the value is vertical, zero-point energy. A member may never have been made. Each ion has the lowest form that any start reached. Other isomers weren't searched for, and may lie lower. The check that follows covers only the members that are marked as within it. On 16 measured thresholds of dissociative ionisation (of halomethanes, three hydrides and three carbonyls), ωB97M-V is off by a mean of 0.25 eV (2.1%), which passes the limit of 3% that was set beforehand, as do its trends."], "members": [{"member": "e⁻ + AlH2(NEtMe) → AlH2⁺ + NEtMe + 2 e⁻ (X = H)", "ωB97M-V": 11.04, "PBE0-D3(BJ)": 11.02, "r²SCAN-D4": 11.01, "B2GP-PLYP-D3(BJ)": 11.1, "CCSD(T)": 11.2}, {"member": "e⁻ + AlMe2(NEtMe) → AlMe2⁺ + NEtMe + 2 e⁻ (X = Me)", "ωB97M-V": 10.11, "PBE0-D3(BJ)": 10.01, "r²SCAN-D4": 10.0, "B2GP-PLYP-D3(BJ)": 10.15, "CCSD(T)": 10.3}, {"member": "e⁻ + AlCl2(NEtMe) → AlCl2⁺ + NEtMe + 2 e⁻ (X = Cl)", "ωB97M-V": 11.75, "PBE0-D3(BJ)": 11.69, "r²SCAN-D4": 11.61, "B2GP-PLYP-D3(BJ)": 11.8, "CCSD(T)": 11.88}], "agreement": {"margin": 0.05, "all methods": {"on_each_member's_sign": {"agree": 3, "disagree": 0}, "on_each_pair's_order": {"agree": 3, "disagree": 0}}, "PBE0-D3(BJ) against ωB97M-V": {"on_each_member's_sign": {"agree": 3, "disagree": 0}, "on_each_pair's_order": {"agree": 3, "disagree": 0}, "mean_difference": -0.06, "mean_absolute_difference_as_percent_of_the_mean_size": 0.5, "mean_absolute_difference_in_changes_between_members_as_percent_of_their_mean_size": 4.9}, "r²SCAN-D4 against ωB97M-V": {"on_each_member's_sign": {"agree": 3, "disagree": 0}, "on_each_pair's_order": {"agree": 3, "disagree": 0}, "mean_difference": -0.0933, "mean_absolute_difference_as_percent_of_the_mean_size": 0.9, "mean_absolute_difference_in_changes_between_members_as_percent_of_their_mean_size": 6.7}, "B2GP-PLYP-D3(BJ) against ωB97M-V": {"on_each_member's_sign": {"agree": 3, "disagree": 0}, "on_each_pair's_order": {"agree": 3, "disagree": 0}, "mean_difference": 0.05, "mean_absolute_difference_as_percent_of_the_mean_size": 0.5, "mean_absolute_difference_in_changes_between_members_as_percent_of_their_mean_size": 1.2}, "CCSD(T) against ωB97M-V": {"on_each_member's_sign": {"agree": 3, "disagree": 0}, "on_each_pair's_order": {"agree": 3, "disagree": 0}, "mean_difference": 0.16, "mean_absolute_difference_as_percent_of_the_mean_size": 1.5, "mean_absolute_difference_in_changes_between_members_as_percent_of_their_mean_size": 3.7}}}, {"quantity": "the threshold at 0 K of dissociative attachment, with the electron on what remains, in eV", "methods_and_checks": ["A threshold is the least energy that an electron has to bring for the parts at rest, with no barrier or resonance calculated, and a negative one means that the step gives out energy. Single points in PySCF, in a triple-zeta basis with diffuse functions (quadruple zeta for CCSD(T)), on ωB97X-D3(BJ) structures, with a shared spin–orbit shift and, unless the value is vertical, zero-point energy. A member may never have been made. Each ion has the lowest form that any start reached. Other isomers weren't searched for, and may lie lower. Thresholds of attachment aren't checked against measurements."], "members": [{"member": "e⁻ + AlH2(NEtMe) → AlH2⁻ + NEtMe (X = H)", "ωB97M-V": 2.96, "PBE0-D3(BJ)": 2.81, "r²SCAN-D4": 2.8, "B2GP-PLYP-D3(BJ)": 3.11, "CCSD(T)": 2.99}, {"member": "e⁻ + AlMe2(NEtMe) → AlMe2⁻ + NEtMe (X = Me)", "ωB97M-V": 3.19, "PBE0-D3(BJ)": 3.04, "r²SCAN-D4": 3.02, "B2GP-PLYP-D3(BJ)": 3.24, "CCSD(T)": 3.15}, {"member": "e⁻ + AlCl2(NEtMe) → AlCl2⁻ + NEtMe (X = Cl)", "ωB97M-V": 1.59, "PBE0-D3(BJ)": 1.52, "r²SCAN-D4": 1.57, "B2GP-PLYP-D3(BJ)": 1.74, "CCSD(T)": 1.71}], "agreement": {"margin": 0.05, "all methods": {"on_each_member's_sign": {"agree": 3, "disagree": 0}, "on_each_pair's_order": {"agree": 3, "disagree": 0}}, "PBE0-D3(BJ) against ωB97M-V": {"on_each_member's_sign": {"agree": 3, "disagree": 0}, "on_each_pair's_order": {"agree": 3, "disagree": 0}, "mean_difference": -0.123, "mean_absolute_difference_as_percent_of_the_mean_size": 4.8, "mean_absolute_difference_in_changes_between_members_as_percent_of_their_mean_size": 5.0}, "r²SCAN-D4 against ωB97M-V": {"on_each_member's_sign": {"agree": 3, "disagree": 0}, "on_each_pair's_order": {"agree": 3, "disagree": 0}, "mean_difference": -0.117, "mean_absolute_difference_as_percent_of_the_mean_size": 4.5, "mean_absolute_difference_in_changes_between_members_as_percent_of_their_mean_size": 9.4}, "B2GP-PLYP-D3(BJ) against ωB97M-V": {"on_each_member's_sign": {"agree": 3, "disagree": 0}, "on_each_pair's_order": {"agree": 3, "disagree": 0}, "mean_difference": 0.117, "mean_absolute_difference_as_percent_of_the_mean_size": 4.5, "mean_absolute_difference_in_changes_between_members_as_percent_of_their_mean_size": 6.2}, "CCSD(T) against ωB97M-V": {"on_each_member's_sign": {"agree": 3, "disagree": 0}, "on_each_pair's_order": {"agree": 3, "disagree": 0}, "mean_difference": 0.0367, "mean_absolute_difference_as_percent_of_the_mean_size": 2.5, "mean_absolute_difference_in_changes_between_members_as_percent_of_their_mean_size": 10.0}}}]}